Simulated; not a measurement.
{"formula": "ScZrAg4", "space_group": "P4/mmm", "property": "electric field gradients and quadrupole couplings", "method": {"name": "r²SCAN", "program": "dft", "known_error": "In our tests on 74 crystals, none a known magnet or with a U, 83 quadrupole couplings lay typically 10% from the measured ones, but small ones can be far off, and in four salts with nearly degenerate d orbitals Fe's Mössbauer splittings were mostly 1.6 to 3 times too large."}, "notes": ["The gradients are for atoms at rest. Vzz is the tensor's principal value of largest size. A coupling is the size of eQVzz/h, for the isotope's tabulated quadrupole moment Q (Stone, IAEA, INDC(NDS)-0833, 2021). A site's number counts its element's sites in the structure's order.", "The gradients are those of the magnetic state, whose order, uneven filling of the orbitals or slight distortion can give a site a gradient or an asymmetry that the structure's symmetry forbids. Where it makes a site's atoms differ, the largest is given. An NQR line leaves out the hyperfine field of that order, which would split it.", "The remaining notes are on the crystal's structure and ground state.", "r²SCAN can give a metal moments that are too large, or that the real one lacks, and can choose the wrong order."], "caution": "Some of these results are doubtful; see the notes after them.", "values": {"sites": {"Sc": {"Vzz_1e21_V_per_m2": 0.83, "asymmetry": 0.0, "Vzz_axis": "along c (towards a neighbouring Ag)", "isotope": "45Sc", "quadrupole_coupling_size_MHz": 4.4, "highest_NQR_line_MHz": 0.943}, "Zr": {"Vzz_1e21_V_per_m2": 3.37, "asymmetry": 0.0, "isotope": "91Zr", "quadrupole_coupling_size_MHz": 14.4, "highest_NQR_line_MHz": 4.31}, "Ag1": {"Vzz_1e21_V_per_m2": 0.71, "asymmetry": 0.0}, "Ag2": {"Vzz_1e21_V_per_m2": -5.11, "asymmetry": 0.0}}}, "structure": {"cell": {"a": 3.539, "c": 8.961}, "sites": [["Sc", "1a", 0, 0, 0], ["Zr", "1d", 0.5, 0.5, 0.5], ["Ag", "2g", 0, 0, 0.3269], ["Ag", "2h", 0.5, 0.5, 0.1662]], "relaxed_in": "r²SCAN", "starting_structure": "a calculated one from the Open Quantum Materials Database"}, "ground_state": {"method": "r²SCAN", "program": "dft", "energy_above_hull_meV_per_atom": 16, "magnetic_order": "antiferromagnetic", "kind_of_order_is_decided_in_this_method": false}, "notes_on_the_results": {"notes": ["At Zr, Ag1 and Ag2, a coarser mesh of k-points may change the gradient by up to a quarter, or by 0.04 × 10²¹ V/m² where it is small.", "The remaining notes are on the crystal's structure and ground state.", "The magnetic order is undecided, since the lowest states are too close to rank with confidence."]}, "run_times": {"this_property": ["r²SCAN single point with electric field gradients, 2 runs (12 atoms, spin-polarised): 41 s (392 k-points) and 61 s (900 k-points) on 16 vCPUs (AMD EPYC)."]}}